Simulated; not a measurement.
{"formula": "KCu2TeCl8", "space_group": "P-1", "property": "orbital make-up of the electronic states", "method": {"name": "r²SCAN+U+rVV10 (U = 3 eV on Cu), with Löwdin's projections of the states", "program": "our DFT code", "known_error": "In our tests on eleven compounds of Cr to Ni, VASP's U, which acts on other orbitals than our DFT code's, gave the d states 1 to 9 points more of the valence edge, in one made the lowest empty state another band's, and moved the d states' centre up by up to 0.4 eV and the anion's p down by up to 0.6 in the five where those were compared, while another choice of orbitals often changes a share by 10 to 60% of itself."}, "notes": ["Our DFT code projects the states on free atoms' orbitals, made orthogonal by Löwdin's method, and our own script averages over energy, so counts and shares are approximate.", "A shell's centre is the mean energy of the middle 80% of its filled states, over all its element's atoms, and its marks are the means around their 10% and 90% points. Its count includes its share of the bonds, so a formally empty shell has one too.", "Energies are from the valence-band top, and states are counted down to −12 eV, or −17 for K 3p, Te 5s, Te 5p and Cl 3p. A shell may have gaps between its marks, so its centre is a mean and needn't be a level. Weight in a distant band can pull a mark far out, and the centre too.", "The U lowers the filled states of the shell that it acts on and raises the empty ones, so these figures depend on its size.", "The shares of the highest filled and the lowest empty state are means over any states that are degenerate with them. Those within 0.3 eV can differ, since a flatter band nearby can outweigh that state.", "The rest of the states lies in shells that aren't named, such as most elements' outer s, or in no orbital, as between the atoms. Most metals' empty p shells aren't projected on, so their neighbours' counts and shares take in part of that weight.", "These states are calculated without spin–orbit coupling, which would split Te 5p.", "The remaining notes are on the crystal's structure and ground state.", "In our tests on five chlorides and bromides, the gap in r²SCAN with a U was up to 1.5 eV too narrow.", "r²SCAN+U+rVV10 can choose the wrong magnetic order, or give one to a crystal that really has none."], "caution": "The crystal's structure or ground state is in some doubt; see the notes after the results.", "values": {"filled_shells": {"K 3p": {"electrons_per_atom": 6.0, "centre_eV": -12.52, "lower_mark_eV": -12.6, "upper_mark_eV": -12.5}, "Cu 3d": {"electrons_per_atom": 9.6, "centre_eV": -2.69, "lower_mark_eV": -4.3, "upper_mark_eV": -1.1}, "Te 5s": {"electrons_per_atom": 2.0, "centre_eV": -11.02, "lower_mark_eV": -16.3, "upper_mark_eV": -1.0}, "Te 5p": {"electrons_per_atom": 2.6, "centre_eV": null, "lower_mark_eV": null, "upper_mark_eV": -4.0}, "Cl 3p": {"electrons_per_atom": 5.5, "centre_eV": -2.78, "lower_mark_eV": -5.0, "upper_mark_eV": -1.2}}, "shares_within_0.3_eV_of_the_valence_band_top_percent": {"Cu 3d": 57, "Cl 3p": 38, "Te 5s": 1, "Te 5p": 1, "the rest": 3}, "shares_within_0.3_eV_of_the_conduction_band_bottom_percent": {"Cu 3d": 57, "Cl 3p": 39, "Te 5p": 1, "the rest": 3}, "shares_of_the_highest_filled_state_percent": {"Cu 3d": 50, "Cl 3p": 45, "Te 5s": 3, "the rest": 2}, "shares_of_the_lowest_empty_state_percent": {"Cu 3d": 58, "Cl 3p": 37, "Te 5p": 1, "the rest": 4}}, "structure": {"cell": {"a": 6.122, "b": 6.523, "c": 8.479, "alpha": 71.06, "beta": 80.27, "gamma": 82.25}, "sites": [["K", "1a", 0, 0, 0], ["Cu", "2i", 0.476, 0.5246, 0.821], ["Te", "1g", 0, 0.5, 0.5], ["Cl", "2i", 0.0905, 0.5079, 0.7868], ["Cl", "2i", 0.1519, 0.8607, 0.3492], ["Cl", "2i", 0.3818, 0.2969, 0.4443], ["Cl", "2i", 0.4925, 0.771, 0.9582]], "relaxed_in": "r²SCAN+U+rVV10 (U = 3 eV on Cu)", "starting_structure": "a calculated one from the Alexandria database"}, "ground_state": {"method": "r²SCAN+U+rVV10", "program": "our DFT code", "energy_above_hull_meV_per_atom": 50, "magnetic_order": "antiferromagnetic"}, "notes_on_the_results": {"notes": ["Part of Te 5p lies far down, among the s bands, which pull its lower mark down to −15.1 eV, and can pull its centre too, which comes out at −6.31 eV, so neither is given as a value.", "The highest energy at which K 3p holds most of the states is −12.41 eV, and the next band begins 1.25 eV above that.", "The remaining notes are on the crystal's structure and ground state.", "The electrons with a U may settle in several states, and this is the lowest that a search found in this cell."]}, "run_times": {"this_property": ["Our DFT code, r²SCAN+U+rVV10 single point with density of states (24 atoms, 60 k-points, 315-point k-mesh for the density of states, spin-polarised): 4.0 min on 16 vCPUs (Intel Xeon)."]}}